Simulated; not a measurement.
{"formula": "GeTe", "space_group": "R3m", "property": "a dopant's or impurity's charge states, levels and formation energy", "of": {"defect": "interstitial Cr"}, "series": ["Guests between the atoms in GeTe (R3m)", "Cr between the atoms in different crystals"], "results": {"r²SCAN+rVV10": {"method": {"name": "r²SCAN+rVV10 supercell at one k-point, searched from several starting structures in PBEsol, corrected for its size, and set against HSE06's band edges, with the energies of the states that are stable or nearly so from a larger supercell of 100 atoms at four k-points", "program": "VASP 6.6.1 for the supercells and the alignment of the band edges, and our DFT code for the host's permittivities, gap in HSE06 and competing phases, with our own scripts for the search, the relaxations and the size correction", "known_error": "As it's run here, against 10 measured levels of interstitials (all in Si or Ge), this method was 0.08 eV off on average, or 7% of the gap (18% at worst), where guessing mid-gap is 27% off. Any that it didn't find in the gap (2) count as at its edge. That passed our mark. For impurities of all sorts it missed our pass mark in Ge, since it lacked over a fifth of the levels and it often mistook the change from one guest to another: 29 levels were 24% of the gap off on average, and mostly too high. The tests of the method as it's run here weren't blind: the calculation, and our rules for which values count, were refined after results on those cases had been seen, though nothing was fitted to them. Formation energies were checked only for 8 interstitial 3d metals in Si, and were 0.43 eV (16%) from measured ones on average, and mostly too low.", "formation_energies": "They are VASP's, all raised by 0.03 eV, which is our DFT code's difference from it on single points at a charge of +1, each with its own elements. That is because VASP's PAW files here are lighter."}, "values": {"host_band_gap_in_HSE06_eV": 0.72, "stable_charges": [1, 0], "further_charges_may_be_stable": true, "transition_levels": [{"charges": "+1/0", "above_valence_band_eV": 0.7, "below_conduction_band_eV": 0.02}], "formation_energy_with_fermi_level_at_valence_band_top_eV": {"+4": 2.73, "+3": 2.22, "+2": 2.08, "+1": 2.08, "0": 2.78}, "formation_energy_with_fermi_level_in_mid_gap_eV": 2.44, "growth_for_these_energies": {"favours_the_defect": "most", "chemical_potentials_from_elements_at_0_K_eV": {"Cr": -1.27}, "in_equilibrium_with": ["elemental Ge", "solid CrGeTe₃ from the Materials Project"]}, "unpaired_electrons": {"+1": 5, "0": 4}}, "bader_charges": {"method": "Bader's partition of r²SCAN+rVV10's density in our DFT code, on VASP's structures and spins, in units of e. They are usually much smaller than formal charges.", "by_the_cell's_charge": {"+1": {"guest": 0.8, "nearest_neighbours": [{"element": "Ge", "count": 4, "mean_charge": 0.3, "in_the_perfect_crystal": 0.39}, {"element": "Te", "count": 4, "mean_charge": -0.45, "in_the_perfect_crystal": -0.39}]}, "0": {"guest": 0.77, "nearest_neighbours": [{"element": "Ge", "count": 4, "mean_charge": 0.25, "in_the_perfect_crystal": 0.39}, {"element": "Te", "count": 4, "mean_charge": -0.46, "in_the_perfect_crystal": -0.39}]}}}, "second_code": {"method": "Our DFT code repeated the stable states in r²SCAN+rVV10 as single points on VASP's structures and spins, with its own PAW files and its own energies of the elements. It then searched each for a lower electronic state, with the spin free and the atoms held. The structures, the band edges, any change in a larger supercell and any hydrogen-like estimate are taken from the first calculation, so those aren't checked.", "levels_above_valence_band": {"(+1/0)": {"VASP_eV": 0.7, "dft_eV": 0.72, "difference_as_percent_of_the_gap": 2.8}}, "formation_energy_from_the_elements_in_mid_gap": {"VASP_eV": 1.15, "dft_eV": 1.17, "difference_as_percent": 2.4}, "search_by_charge": {"+1": "It found no state more than 0.05 eV lower.", "0": "It found no state more than 0.05 eV lower."}}}, "HSE06": {"method": {"name": "HSE06 supercell at one k-point, with the atoms relaxed from where r²SCAN+rVV10 left them after a search in PBEsol, and corrected for its size, with r²SCAN+rVV10's changes of energy in a larger supercell of 100 atoms at four k-points", "program": "Our DFT code, after the semilocal runs in VASP 6.6.1, with our own scripts for the search, the relaxations and the size correction", "known_error": "As it's run here, against 9 measured levels of interstitials (all in Si or Ge), this method was 0.13 eV off on average, or 12% of the gap (28% at worst), where guessing mid-gap is 26% off. Any that it didn't find in the gap (2) count as at its edge. That missed our pass mark, since it lacked over a fifth of the levels. It gave no value for 1 more. For impurities of all sorts it missed our pass mark in Ge, since it lacked over a fifth of the levels and it often mistook the change from one guest to another: 30 levels were 24% of the gap off on average, and mostly too high. The tests of the method as it's run here weren't blind: the calculation, and our rules for which values count, were refined after results on those cases had been seen, though nothing was fitted to them."}, "values": {"host_band_gap_eV": 0.72, "stable_charges": [1, 0], "further_charges_may_be_stable": true, "transition_levels": [{"charges": "+1/0", "above_valence_band_eV": 0.72, "below_conduction_band_eV": 0.0, "doubt": "One of its states may have a widely spread carrier, so it is less sure"}]}}, "DD-RSH-CAM": {"method": {"name": "DD-RSH-CAM supercell at one k-point, with the atoms relaxed from where r²SCAN+rVV10 left them after a search in PBEsol, and corrected for its size, with r²SCAN+rVV10's changes of energy in a larger supercell of 100 atoms at four k-points", "program": "Our DFT code, after the semilocal runs in VASP 6.6.1, with our own scripts for the search, the relaxations and the size correction", "known_error": "As it's run here, against 9 measured levels of interstitials (all in Si or Ge), this method was 0.23 eV off on average, or 20% of the gap (54% at worst), and mostly too high, where guessing mid-gap is 26% off. Any that it didn't find in the gap (2) count as at its edge. That missed our pass mark, since it lacked over a fifth of the levels. It gave no value for 1 more. For impurities of all sorts it missed our pass mark in Ge, since it lacked over a fifth of the levels and it often mistook the change from one guest to another: 30 levels were 23% of the gap off on average, and mostly too high. The tests of the method as it's run here weren't blind: the calculation, and our rules for which values count, were refined after results on those cases had been seen, though nothing was fitted to them."}, "values": {"host_band_gap_eV": 0.54, "stable_charges": [1, 0], "further_charges_may_be_stable": true, "transition_levels": [{"charges": "+1/0", "above_valence_band_eV": null, "below_conduction_band_eV": null}]}}}, "agreement": "The functionals r²SCAN+rVV10, HSE06 and DD-RSH-CAM agree that this defect can turn positive (a donor level), and that it is stable at a charge of +1 and 0. A level counts here however deep it is, and needn't dope the crystal. Further charges may be stable in each. The one level that can be compared is (+1/0): r²SCAN+rVV10 and HSE06 put it 97% and 100% of the way up their gaps, and differ by 3% of the gap. Levels that aren't settled in DD-RSH-CAM are left out of this comparison, and may differ more. These results aren't independent: the hybrids start from r²SCAN+rVV10's structures and spins, or from each other's, and try no other charge, and r²SCAN+rVV10 takes HSE06's band edges.", "formation_energy_from_the_elements_in_mid_gap": {"about": "The guest comes from its element at 0 K, and any atom that it replaces returns to its own, so no compound limits their chemical potentials. The Fermi level is in the middle of HSE06's gap, and each method has its own lowest charge there. The elements have r²SCAN's structures and magnetic orders in each method, but for weak moments and moves worth under 0.05 eV, and any change that r²SCAN found in a larger supercell is added in each, except as the notes on HSE06 say. Unless it's noted otherwise, the r²SCAN and rev-vdW-DF2 values are VASP's, shifted by our DFT code's difference from it on single points in r²SCAN. The HSE06 value comes from the same code and supercells as its levels, with no dispersion forces. The rev-vdW-DF2 value comes from single points in VASP on r²SCAN's structures and spins, at each charge within 0.5 eV of the lowest in r²SCAN. HSE06's and rev-vdW-DF2's formation energies haven't been checked against measurements. HSE06's value rests on elemental Cr, and a hybrid is poorly suited to a magnetic metal.", "r²SCAN+rVV10": {"program": "VASP, shifted towards our DFT code", "charge": 1, "energy_eV": 1.17}, "HSE06": {"program": "our DFT code", "charge": 1, "energy_eV": 0.94, "by_charge_with_fermi_level_at_valence_band_top_eV": {"+1": 0.58, "0": 1.3}}, "rev-vdW-DF2": {"program": "VASP, shifted towards our DFT code", "charge": 1, "energy_eV": 1.61}, "agreement": {"on_the_sign": "they agree", "spread_eV": 0.67, "spread_as_percent_of_the_mean_size": 54}}, "explaining_quantities": {"about": "These are for the first supercell, and the charges that came out stable, except those whose energy is only an estimate. Each functional relaxes from the last one's structure, and stops once it's predicted to gain under 8 meV more (16 in r²SCAN, after its first step), so distances may be a few hundredths of an Å off its own minimum, or still the last one's. One k-point can split bonds that should be equal, by as much as 6% for a soft centre in a narrow gap, and so a splitting of that size doesn't show a real distortion. A guest's move off its site may be false too. Orbitals are Kohn–Sham ones at the supercell's one k-point, which misses the band edges, and count from that functional's own valence-band top with no correction for the cell's charge, so they aren't transition levels. The nearest atoms needn't all be bonded.", "host_band_edges_on_r²SCAN+rVV10's_structure_with_the_mean_potentials_aligned": {"r²SCAN+rVV10": {"valence_band_top_eV": 0.0, "conduction_band_bottom_eV": 0.52}, "HSE06": {"valence_band_top_eV": -0.11, "conduction_band_bottom_eV": 0.61}}, "host_static_permittivity_in_r²SCAN_principal_values": [39.2, 105.8, 105.8], "r²SCAN+rVV10": {"moments_and_shares": "within VASP's atomic spheres", "by_charge": {"+1": {"nearest_atoms_Å": {"Ge": [2.73, 2.74, 2.75, 2.83], "Te": [2.74, 2.77, 2.79, 2.79]}, "largest_move_of_a_host_atom_Å": 0.24, "the_cell's_moment_μB": 5, "moment_on_the_guest_μB": 3.42, "highest_filled_orbital": {"eV": -0.11, "percent_on_the_guest": 37}, "lowest_empty_orbital": {"eV": 0.53, "percent_on_the_guest": 11}}, "0": {"nearest_atoms_Å": {"Ge": [2.7, 2.71, 2.74, 2.77], "Te": [2.72, 2.75, 2.8, 2.8]}, "largest_move_of_a_host_atom_Å": 0.21, "the_cell's_moment_μB": 4, "moment_on_the_guest_μB": 3.28, "highest_filled_orbital": {"eV": 0.28, "percent_on_the_guest": 11}, "lowest_empty_orbital": {"eV": 0.71, "percent_on_the_guest": 4}}}}, "HSE06": {"moments_and_shares": "Hirshfeld's and Voronoi's, in our DFT code", "by_charge": {"+1": {"nearest_atoms_Å": {"Te": [2.73, 2.76, 2.79, 2.79], "Ge": [2.76, 2.76, 2.78, 2.82]}, "largest_move_of_a_host_atom_Å": 0.25, "the_cell's_moment_μB": 5, "moment_on_the_guest_μB": 3.9, "highest_filled_orbital": {"eV": -0.25, "percent_on_the_guest": 19}, "lowest_empty_orbital": {"eV": 0.87, "percent_on_the_guest": 6}}, "0": {"nearest_atoms_Å": {"Te": [2.73, 2.77, 2.8, 2.8], "Ge": [2.76, 2.76, 2.77, 2.84]}, "largest_move_of_a_host_atom_Å": 0.27, "the_cell's_moment_μB": 4, "moment_on_the_guest_μB": 3.82, "highest_filled_orbital": {"eV": 0.43, "percent_on_the_guest": 6}, "lowest_empty_orbital": {"eV": 1.0, "percent_on_the_guest": 2}}}}, "DD-RSH-CAM": {"moments_and_shares": "Hirshfeld's and Voronoi's, in our DFT code", "by_charge": {"+1": {"is_settled": false, "nearest_atoms_Å": {"Te": [2.75, 2.78, 2.8, 2.8], "Ge": [2.77, 2.77, 2.78, 2.84]}, "largest_move_of_a_host_atom_Å": 0.25, "the_cell's_moment_μB": 5, "moment_on_the_guest_μB": 4.04, "highest_filled_orbital": {"eV": -0.31, "percent_on_the_guest": 14}, "lowest_empty_orbital": {"eV": 0.65, "percent_on_the_guest": 4}}}}}, "structure": {"host": {"relaxed_in": "r²SCAN+rVV10", "relaxed_by": "our DFT code", "cell": {"a": 4.171, "c": 10.808}, "sites": [["Ge", "3a", 0, 0, 0], ["Te", "3a", 0, 0, 0.4678]], "starting_structure": "a calculated one from the Materials Project"}, "defect_in_r²SCAN+rVV10": {"supercell_vectors_Å": [[0.0, 0.0, -10.808], [10.428, 6.021, -3.603], [0.0, -12.042, -3.603]], "the_16_nearest_atoms_from_the_guest_by_charge_Å": {"+1": [["Ge", -2.19, 1.25, 1.06], ["Ge", -0.01, -2.52, 1.07], ["Te", 0.03, 0.02, 2.74], ["Ge", 2.21, 1.27, 1.03], ["Te", -2.17, -1.25, -1.18], ["Te", 2.2, -1.25, -1.18], ["Te", 0.02, 2.53, -1.18], ["Ge", 0.03, 0.01, -2.83], ["Te", -2.09, -3.6, 2.54], ["Te", -4.16, 0.0, 2.54], ["Te", -2.05, 3.65, 2.54], ["Te", 2.14, -3.6, 2.54], ["Ge", -4.16, -2.4, 0.98], ["Te", -4.14, 2.41, -1.07], ["Ge", -0.01, 4.81, 0.99], ["Te", 0.02, -4.79, -1.07]], "0": [["Ge", 0.01, -2.49, 1.06], ["Ge", -2.15, 1.25, 1.06], ["Te", -2.17, -1.25, -1.06], ["Ge", 0.15, 0.09, -2.73], ["Te", 0.05, 0.04, 2.75], ["Ge", 2.25, 1.3, 0.96], ["Te", 2.27, -1.21, -1.11], ["Te", 0.08, 2.58, -1.11], ["Ge", -4.1, -2.37, 0.96], ["Te", 0.08, -4.74, -1.04], ["Te", -2.05, -3.57, 2.59], ["Te", -4.07, 2.45, -1.05], ["Te", -4.12, 0.02, 2.59], ["Te", 2.19, -3.57, 2.56], ["Te", -2.0, 3.68, 2.56], ["Ge", -2.03, -3.63, -2.63]]}}}, "notes": {"on all the methods": ["Charges from +4 to 0 were calculated, in a supercell of 50 atoms whose images lie 10.8 Å apart. There, at one mean-value k-point, away from Γ, VASP relaxed 57 defect structures with PBEsol, and then, with r²SCAN+rVV10, the best at each charge that the defect held. A relaxation stops, often at its first step in the second functional, once it is predicted to gain under 4 meV more in the first or 8 meV in the second (16 after its first step), and that gain is counted. One that runs out of steps may have up to 50 meV left. The size correction (after Kumagai and Oba) uses a static permittivity of 39 to 106 by axis. Of the structures in PBEsol, 32 began from random places, at charges of +3, +2, +1 and 0. Where PBEsol left other forms near the best there, the lowest few were relaxed in r²SCAN+rVV10 too. That stage found no clearly lower state that is counted.", "Only its likeliest places and some random ones were calculated, so a lower one may have been missed.", "A guest that takes a host atom's site, and leaves that atom between the others, can count as this defect too, but the search often misses such forms. The values aren't compared with those of the two as separate defects, which may cost less.", "Only the nearest neighbours are listed, so longer bonds may be left out.", "Every value leaves out spin–orbit coupling, which in r²SCAN+rVV10 narrows the host's gap by 0.10 eV (20%).", "The host was relaxed with its symmetry kept. On a coarser k-mesh that both codes took, VASP's gap with the supercell's PAW files differs from our DFT code's in HSE06 by −0.020 eV (−2.7%), and in DD-RSH-CAM by +0.030 eV (+5.5%).", "DD-RSH-CAM's share of exact exchange comes from the electronic permittivity in r²SCAN, and wasn't made self-consistent. Fitted to the screening in the random-phase approximation on r²SCAN's bands, its inverse range is 1.21 Å⁻¹.", "The search can still miss a lower structure. In 91 settled defects of a random sample, twelve further random starting structures at each charge that they held lowered the least energy at some Fermi level by over 0.1 eV in 11, in r²SCAN's first supercell. The median of those falls was 0.4 eV (17% of the gap), and the largest 1.9 eV. Counting unstable charges too, 27 of 424 states fell by over 0.1 eV. This record's values include no such further random structures.", "To scale any error here, 0.1 eV is 14% of this crystal's gap in HSE06. The tests and other runs of ours that the methods' notes cite mostly used earlier builds of the programs."], "on r²SCAN+rVV10": ["Aligned by the mean electrostatic potential, HSE06's valence-band top lies 0.11 eV below r²SCAN+rVV10's, and its conduction-band bottom 0.09 eV above r²SCAN+rVV10's, whose gap is 0.52 eV with the supercell's settings. Unless it is said below, a deep level stays put while those edges move, so its depth changes by that edge's shift.", "With r²SCAN+rVV10, VASP also relaxed the states that are stable or nearly so in a larger supercell, of 100 atoms whose images lie 14.0 Å apart, and corrected them likewise. That changed their energies by −0.11 eV at +3, 0.00 eV at +2, +0.03 eV at +1 and +0.14 eV at 0. In that cell they and the perfect crystal were last relaxed with four k-points in place of one, which by itself changed their energies by up to 0.13 eV, except that a state with a trapped or a widely spread carrier kept one, and takes that change from a state without it. One k-point had distorted the perfect crystal there, by 0.06 Å (root mean square), which the four undid. The first supercell keeps such a distortion, of 0.04 Å in r²SCAN+rVV10, so its structures are less sure. The results include those changes, while the structures are the first cell's. Any other charge takes the change of the nearest one that was repeated. Counting from the valence-band top, the first cell alone gave (+1/0) at 0.59 eV. A still larger cell might move (+1/0) by up to as much again, either way. For the charge +3 the larger cell seems to have fallen into a lower form. Relaxed again in r²SCAN+rVV10 from HSE06's structure, the first cell reaches a like one, 0.05 eV below its earlier state. So at that charge r²SCAN+rVV10's structure, orbitals and any capture are that form's, as are any single points on it, while its energy is still the larger cell's.", "At a charge of 0 the electron has a wide orbital made of the band's own states, so that electron's energy is counted from the conduction-band bottom, and moves with it from r²SCAN to HSE06.", "At a charge of +1, with five unpaired electrons and 86% of the atoms' spin on one Cr, it has 4 Ge at 2.73 to 2.83 Å and 4 Te at 2.74 to 2.79 Å. At a charge of 0, with four unpaired electrons and 86% of the atoms' spin on one Cr, it has 4 Ge at 2.70 to 2.77 Å and 4 Te at 2.72 to 2.80 Å.", "From its element at 0 K, whatever else that would form, it costs 1.27 eV less.", "Where Cr has a partly filled d or f shell, its levels are less sure, since r²SCAN misplaces such a shell. No run was made at a negative charge, since the search stops where PBEsol shows no level of the defect's own for more electrons, so such a state isn't ruled out.", "At a charge of +4, where it isn't stable, the last carriers may be the band's own, which only so small a cell holds near the defect.", "The chemical potentials rest on energies at 0 K in r²SCAN+rVV10, by our DFT code, of the elements, the host and any competing phases, each relaxed within its symmetry and searched for lower magnetic states in small cells. Those phases were picked from lists of known and predicted crystals by earlier calculations and learned potentials' estimates, so one may have been missed. Unmeasured cells that seem to be only the host with a little of the guest weren't counted."], "on HSE06": ["Our DFT code then relaxed the perfect cell and five of the defect's structures in HSE06, on the same lattice but without dispersion forces. The perfect cell's atoms moved by up to 0.01 Å, which gained 0.01 eV, and the defect's structures were given the same moves beforehand. The valence-band top and the gap of 0.72 eV are HSE06's by our DFT code for the crystal's own cell, whose atoms were relaxed likewise, but on a k-mesh and with its symmetry kept. That hardly changed the gap.", "A carrier is widely spread in the hybrid. Such an electron's level is less sure, and for interstitial 3d metals in Si has come out too shallow.", "At each structure's end our DFT code searched for a lower electronic state, with the net spin free. The atoms were held in that search, so it can miss a state that is lower only once they have moved. For the states that count it found none more than 0.03 eV lower.", "With r²SCAN+rVV10, VASP also relaxed the states that are stable or nearly so in a larger supercell, of 100 atoms whose images lie 14.0 Å apart, and corrected them likewise. That changed their energies by −0.11 eV at +3, 0.00 eV at +2, +0.03 eV at +1 and +0.14 eV at 0. In that cell they and the perfect crystal were last relaxed with four k-points in place of one, which by itself changed their energies by up to 0.13 eV, except that a state with a trapped or a widely spread carrier kept one, and takes that change from a state without it. One k-point had distorted the perfect crystal there, by 0.06 Å (root mean square), which the four undid. The first supercell keeps such a distortion, of 0.04 Å in r²SCAN+rVV10, so its structures are less sure. HSE06 wasn't run in that cell, and its energies at those charges are given the same changes. A still larger cell might move a level by up to as much again, either way. Any other charge takes the change of the nearest one that was repeated. An exception is a charge of +3, where HSE06's energy is changed by −0.05 eV instead. There the larger cell seems to have fallen into a lower form that HSE06's cell already has, and whose gain would otherwise count twice. Relaxed in r²SCAN+rVV10 from HSE06's structure, and corrected likewise, the first cell too ends below its earlier energy, by at least the part that is left out.", "As the Fermi level rises through the gap, the defect's charge goes from +1 to 0. (+1/0) lies 0.72 eV above the valence-band top and 0.00 eV below the conduction-band bottom. No negative state was found to be stable in the gap.", "Counting from the valence-band top, the study from r²SCAN+rVV10's energies, in the same gap, has (+1/0) at 0.70 eV.", "At a charge of +1, with five unpaired electrons and 78% of the atoms' spin on one Cr, it has 4 Te at 2.73 to 2.79 Å and 4 Ge at 2.76 to 2.82 Å. At a charge of 0, with four unpaired electrons and 82% of the atoms' spin on one Cr, it has 4 Te at 2.73 to 2.80 Å and 4 Ge at 2.76 to 2.84 Å.", "The defect's own relaxation in HSE06 gained 0.04 eV at +4, 0.10 eV at +3, 0.03 eV at +2, 0.01 eV at +1 and 0.04 eV at 0. At a charge of 0 a carrier has a wide orbital, which in so small a cell gains up to 0.10 eV too much by exchange with itself, so it may be bound that much less.", "Where Cr has a partly filled d or f shell, its levels are less sure, since its starting structures and spins come from semilocal functionals, and a hybrid too can misplace such a shell. No run was made at a negative charge, since the search stops where PBEsol shows no level of the defect's own for more electrons, so such a state isn't ruled out."], "on DD-RSH-CAM": ["Our DFT code then relaxed the perfect cell and five of the defect's structures in DD-RSH-CAM, on the same lattice but without dispersion forces. The perfect cell's atoms moved by up to 0.01 Å, which gained 0.01 eV, and the defect's structures were given the same moves beforehand. The valence-band top and the gap of 0.54 eV are DD-RSH-CAM's by our DFT code for the crystal's own cell, whose atoms were relaxed likewise, but on a k-mesh and with its symmetry kept. That narrowed the gap by 0.01 eV. DD-RSH-CAM's share of exact exchange falls from 100% at short range to 3% at long range, which is the inverse of the crystal's electronic permittivity, and is half way between at 0.4 Å.", "At each structure's end our DFT code searched for a lower electronic state, with the net spin free. The atoms were held in that search, so it can miss a state that is lower only once they have moved. For the states that count it found none more than 0.03 eV lower.", "With r²SCAN+rVV10, VASP also relaxed the states that are stable or nearly so in a larger supercell, of 100 atoms whose images lie 14.0 Å apart, and corrected them likewise. That changed their energies by −0.11 eV at +3, 0.00 eV at +2, +0.03 eV at +1 and +0.14 eV at 0. In that cell they and the perfect crystal were last relaxed with four k-points in place of one, which by itself changed their energies by up to 0.13 eV, except that a state with a trapped or a widely spread carrier kept one, and takes that change from a state without it. One k-point had distorted the perfect crystal there, by 0.06 Å (root mean square), which the four undid. The first supercell keeps such a distortion, of 0.04 Å in r²SCAN+rVV10, so its structures are less sure. DD-RSH-CAM wasn't run in that cell, and its energies at those charges are given the same changes. A still larger cell might move a level by up to as much again, either way. Any other charge takes the change of the nearest one that was repeated.", "As the Fermi level rises through the gap, the defect's charge goes from +1 to 0. (+1/0) isn't settled: at a charge of 0, a further electron may well be held like the one before it, but this method can't show by how much. It isn't known whether the defect can turn negative.", "Counting from the valence-band top, the study from r²SCAN+rVV10's energies, in HSE06's gap of 0.7 eV, has (+1/0) at 0.70 eV. That puts (+1/0) 0.02 eV below HSE06's conduction-band bottom.", "At a charge of +1, with five unpaired electrons and 81% of the atoms' spin on one Cr, it has 4 Te at 2.75 to 2.80 Å and 4 Ge at 2.77 to 2.84 Å.", "In DD-RSH-CAM some of the charge is in a band at a charge of +4, so that state is left out.", "The defect's own relaxation in DD-RSH-CAM gained 0.19 eV at +3, 0.06 eV at +2, 0.02 eV at +1 and 0.06 eV at 0.", "Where Cr has a partly filled d or f shell, its levels are less sure, since its starting structures and spins come from semilocal functionals, and a hybrid too can misplace such a shell.", "These further numbers aren't settled. By DD-RSH-CAM's own states, at +4, +3, +2, +1 and 0, (+1/0) lies 0.04 eV inside the conduction band. The energy of so spread an electron depends on the cell. At its one k-point, the perfect crystal's lowest empty level lies 0.37 eV above the conduction-band bottom, and the electron gains up to 0.05 eV by exchange with itself."]}, "run_times": ["HSE06 single point, with a search for lower states, in our DFT code (50 atoms): 17 s on one H200.", "HSE06 relaxation, with a search for lower states, in our DFT code, 6 runs (50 to 51 atoms): 15 to 35 s each on one H200.", "HSE06 band edges of the host in our DFT code, 2 runs (2 atoms): 11 s each on 16 vCPUs (AMD EPYC).", "HSE06 relaxation of the host's own cell in our DFT code (2 atoms): 12 s on 8 vCPUs (AMD EPYC).", "DD-RSH-CAM single point, with a search for lower states, in our DFT code (50 atoms): 27 s on one H200.", "DD-RSH-CAM relaxation, with a search for lower states, in our DFT code, 7 runs (50 to 51 atoms): 11 to 49 s each on one H200.", "DD-RSH-CAM band edges of the host in our DFT code, 2 runs (2 atoms): 9 to 13 s each on 16 vCPUs (AMD EPYC).", "DD-RSH-CAM relaxation of the host's own cell in our DFT code (2 atoms): 9 s on 8 vCPUs (AMD EPYC).", "HSE06 single point of a reference in our DFT code (2 atoms): 29 s on 8 vCPUs (AMD EPYC).", "r²SCAN+rVV10 single point, with a search for lower states, in our DFT code, 3 runs (50 to 51 atoms): 51 to 102 s each on 8 vCPUs (AMD EPYC).", "r²SCAN+rVV10 single point of a reference in our DFT code (2 atoms): 6 s on 8 vCPUs (AMD EPYC)."]}